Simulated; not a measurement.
{"formula": "Rb6SeI2Cl2", "space_group": "C2/m", "property": "relaxed structure and formation energy", "method": {"name": "r²SCAN+rVV10", "program": "dft"}, "notes": ["A learned potential took the relaxation's first steps, and DFT finished it. No distortion of lower symmetry was looked for, except any that an order of spins or orbitals brings, so the crystal may be unstable against one.", "The values with spin–orbit coupling rest on a further run, with no atom moved. All the others leave it out.", "The hull is built from a list of measured and predicted phases of these elements, in the same method. Most of those were relaxed by a learned potential and then loosely by DFT, which in a few left the potential's cell as it was.", "A label such as Rb1 counts that element's sites, in the structure's order.", "The formation energy is relative to bcc Rb, trigonal Se, solid I₂ and Cl₂ molecules.", "Our list of phases has no other structure of this formula, so none was compared.", "The gap in r²SCAN+rVV10 is typically 20 to 30% too narrow, by our tests."], "structure": {"cell": {"a": 8.354, "b": 14.65, "c": 8.838, "beta": 108.99}, "sites": [["Rb", "4i", 0.2494, 0, 0.7843], ["Rb", "8j", 0.2272, 0.172, 0.2053], ["Se", "2a", 0, 0, 0], ["I", "4h", 0, 0.1716, 0.5], ["Cl", "4g", 0, 0.3391, 0]], "relaxed_in": "r²SCAN+rVV10", "before_relaxation": {"source": "a calculated one from the Alexandria database", "space_group": "C2/m", "cell": {"a": 8.65, "b": 14.889, "c": 9.055, "beta": 109.4}, "sites": [["Rb", "4i", 0.2425, 0, 0.7898], ["Rb", "8j", 0.2229, 0.1719, 0.2045], ["Se", "2a", 0, 0, 0], ["I", "4h", 0, 0.1728, 0.5], ["Cl", "4g", 0, 0.3394, 0]]}}, "values": {"formation_energy_eV_per_atom": -1.733, "energy_above_hull_meV_per_atom": 63, "cohesive_energy_eV_per_atom": 2.93, "band_gap_eV": 1.96, "gap_is_direct": true, "least_direct_gap_eV": 1.96, "density_g_per_cm3": 2.98, "volume_Å3_per_atom": 46.49, "magnetic_order": "none", "formation_energy_with_spin_orbit_eV_per_atom": -1.728, "band_gap_with_spin_orbit_eV": 1.89, "least_direct_gap_with_spin_orbit_eV": 1.89, "dimensions_of_bonding": 3, "is_polar": false, "nearest_neighbours_Å": {"Rb–Se": 3.25, "Rb–Cl": 3.26, "Rb–I": 3.66}, "neighbours": {"Rb1": "1 Se at 3.25 Å, 2 Cl at 3.31 Å and 2 I at 3.68 Å [RbSeCl₂I₂ square pyramid]", "Rb2": "2 Cl at 3.26 and 3.35 Å, 1 Se at 3.32 Å and 2 I at 3.66 and 3.69 Å [RbCl₂SeI₂ square pyramid]", "Se": "6 Rb (2 at 3.25 and 4 at 3.32 Å)", "I": "6 Rb (2 at 3.66, 2 at 3.68 and 2 at 3.69 Å)", "Cl": "6 Rb (2 at 3.26, 2 at 3.31 and 2 at 3.35 Å)"}, "lowest_mixture_of_other_formulas": [{"formula": "RbCl", "space_group": "Pm-3m", "share_of_atoms": 0.364, "formation_energy_eV_per_atom": -2.282, "structure_is_from": "the Materials Project"}, {"formula": "RbI", "space_group": "Fm-3m", "share_of_atoms": 0.364, "formation_energy_eV_per_atom": -1.71, "structure_is_from": "the Materials Project"}, {"formula": "Rb2Se", "space_group": "Pnma", "share_of_atoms": 0.273, "formation_energy_eV_per_atom": -1.264, "structure_is_by_analogy": true}], "energy_above_that_mixture_meV_per_atom": 63}, "notes_on_the_results": {"notes": ["The RbCl in the mixture lies 5 meV per atom below its usual form, which is in space group Fm-3m (COD 9009736).", "The Rb₂Se in the mixture lies 3 meV per atom below a measured form, which is in space group Fm-3m (COD 1535077).", "No moments survive from a start with parallel spins.", "The band gap is direct, at Γ."], "on_the_method": {"known_error": "On compounds with a large volume per atom in our tests, it missed measured formation enthalpies by 0.06 eV per atom and volumes by 1.7% on average. Its competing phases and elements may have used any of our builds. Put on one zero, their energies agreed within 0.13 meV per atom in nine of ten, but about one magnetic run in fifty ended in another state."}}, "run_times": {"relaxation_and_ground_state": ["The learned potential PET-MAD, first guess at the structure, which DFT may not use (11 atoms): 17 s on 4 vCPUs (AMD EPYC).", "r²SCAN+rVV10 single point, 2 runs (11 atoms): 14 s (18 k-points) and 31 s (3×3×3 k-mesh, spin-polarised) on 4 vCPUs (Intel Xeon).", "r²SCAN+rVV10 relaxation, 2 runs (11 atoms): 13 s (100 k-points, 2 steps) and 17 s (3×3×3 k-mesh, 8 steps) on 16 vCPUs (Intel Xeon).", "r²SCAN+rVV10 single point with band energies, 2 runs (11 atoms, 3×3×3 k-mesh): 7 s (bands at 18 k-points) and 13 s (bands at 64 k-points) on 16 vCPUs (Intel Xeon).", "r²SCAN+rVV10+SOC single point with band energies (11 atoms, 18 k-points, bands at 10 k-points): 15 s on 16 vCPUs (Intel Xeon).", "Together these used 21 vCPU-minutes."]}}